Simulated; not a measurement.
{"formula": "NbFeRu2", "space_group": "P4/mmm", "property": "relaxed structure and formation energy", "method": {"name": "r²SCAN", "program": "dft", "known_error": "On magnetic metals in our tests, it missed measured formation enthalpies by 0.08 eV per atom and volumes by 2% on average. Its competing phases and elements may have used any of our builds. Put on one zero, their energies agreed within 0.13 meV per atom in nine of ten, but about one magnetic run in fifty ended in another state."}, "notes": ["A learned potential took the relaxation's first steps, and DFT finished it. No distortion of lower symmetry was looked for, except any that an order of spins or orbitals brings, so the crystal may be unstable against one.", "The hull is built from a list of measured and predicted phases of these elements, in the same method. Most of those were relaxed by a learned potential and then loosely by DFT, which in a few left the potential's cell as it was.", "In our tests the cohesive energies of 22 transition metals missed by 0.4 eV per atom on average, and a compound carries its elements' errors in proportion.", "The states at the Fermi level are averaged over about 0.1 eV.", "The formation energy is relative to bcc Nb, ferromagnetic bcc Fe and hcp Ru.", "r²SCAN puts the magnetic metals Cr, Fe and Co too low in energy beside many of their compounds, so one that has been made can seem unstable, most of all where that element is among its competing phases. In our tests, the formation energies of CoSb, Co₂P, Zr₂Co, HfCo₂, FeGe, FeSi and Cr₃Si lay about 0.1 to 0.2 eV per atom above measured ones, but those of Pt's alloys with Cr or Fe (CrPt₃, FePt, FePt₃ and Fe₃Pt) lay about as far below.", "r²SCAN can give a metal moments that are too large, or that the real one lacks, and can choose the wrong order."], "structure": {"cell": {"a": 3.116, "c": 6.011}, "sites": [["Nb", "1a", 0, 0, 0], ["Fe", "1b", 0, 0, 0.5], ["Ru", "2h", 0.5, 0.5, 0.2572]], "relaxed_in": "r²SCAN", "before_relaxation": {"source": "a calculated one from the Alexandria database", "space_group": "P4/mmm", "cell": {"a": 3.144, "c": 5.996}, "sites": [["Nb", "1a", 0, 0, 0], ["Fe", "1b", 0, 0, 0.5], ["Ru", "2h", 0.5, 0.5, 0.2595]]}}, "values": {"formation_energy_eV_per_atom": -0.196, "energy_above_hull_meV_per_atom": 31, "cohesive_energy_eV_per_atom": 6.12, "band_gap_eV": 0.0, "states_at_fermi_level_per_eV_per_atom": 0.37, "unenhanced_sommerfeld_coefficient_mJ_per_K2_per_mol_of_atoms": 0.87, "density_g_per_cm3": 9.98, "volume_Å3_per_atom": 14.59, "magnetic_order": "antiferromagnetic", "kind_of_order_is_decided_in_this_method": true, "net_moment_μB_per_formula_unit": 0.0, "dimensions_of_bonding": 3, "is_polar": false, "nearest_neighbours_Å": {"Fe–Ru": 2.64, "Nb–Ru": 2.69}, "neighbours": {"Nb": "8 Ru at 2.69 Å, 2 Fe at 3.01 Å and 4 Nb at 3.12 Å", "Fe": "8 Ru at 2.64 Å, 2 Nb at 3.01 Å and 4 Fe at 3.12 Å", "Ru": "4 Fe at 2.64 Å, 4 Nb at 2.69 Å and 6 Ru (1 at 2.92, 1 at 3.09 and 4 at 3.12 Å)"}, "lowest_mixture_of_other_formulas": [{"formula": "Nb3Ru5", "space_group": "Pbam", "share_of_atoms": 0.667, "formation_energy_eV_per_atom": -0.292, "structure_is_from": "our own calculations"}, {"formula": "Fe", "share_of_atoms": 0.25}, {"formula": "Ru", "share_of_atoms": 0.083}], "energy_above_that_mixture_meV_per_atom": -2}, "notes_on_the_results": {"notes": ["The crystal lies 31 meV per atom above another structure of this formula, one from the Materials Project in space group Fm-3m. That structure has a formation energy of −0.228 eV per atom and 14.6 Å³ per atom, and is listed with 4 atoms in its primitive cell. On its own mesh of k-points, that structure's gap is zero in r²SCAN."]}, "run_times": {"relaxation_and_ground_state": ["The learned potential PET-OMat, first guess at the structure, which DFT may not use (4 atoms): 9 s on 4 vCPUs (Intel Xeon).", "r²SCAN single point, 10 runs: from 11 s (4 atoms, 512 k-points, spin-polarised, light settings) to 91 s (8 atoms, 256 k-points, spin-polarised, light settings) on 4 vCPUs (Intel Xeon), summing to 4.5 min.", "r²SCAN single point, 3 runs (spin-polarised): from 17 s (16 atoms, 128 k-points, light settings) to 22 s (8 atoms, 704 k-points) on 16 vCPUs (Intel Xeon), summing to 59 s.", "r²SCAN relaxation (4 atoms, 648 k-points, spin-polarised, 5 steps): 19 s on 4 vCPUs (Intel Xeon).", "r²SCAN relaxation, 4 runs (spin-polarised): from 14 s (4 atoms, 3,584 k-points, 4 steps) to 27 s (4 atoms, 3,600 k-points, 4 steps) on 16 vCPUs (Intel Xeon), summing to 81 s.", "r²SCAN single point with band energies (8 atoms, 1,800 k-points, bands at 198 k-points, spin-polarised): 36 s on 16 vCPUs (Intel Xeon).", "Together these used 67 vCPU-minutes."]}}